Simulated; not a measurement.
{"formula": "La2CuGaS5", "space_group": "Cmc2_1", "property": "Bader charges", "method": {"name": "r²SCAN, with Bader's analysis of the density", "program": "our DFT code", "known_error": "In our tests on over 100 crystals, our DFT code's and VASP's mean charges of an element differed by 0.01 e in the median, and by about 0.3 e at most, in perchlorates, where our DFT code's match a calculation with all the electrons."}, "notes": ["Sites are numbered by element in the order of the structure's list, and are given only where an element's atoms differ by 0.05 e or more.", "A Bader charge is not an oxidation state: in a salt it's usually smaller, and in an alloy it also counts how the atoms share the space.", "Our own script averages the atoms' charges, and gives any maximum of the density on a bond between two like atoms of a non-metal or metalloid to those atoms.", "The remaining notes are on the crystal's structure and ground state.", "r²SCAN puts Cu's and Ag's filled d levels too high, so such a compound's gap is typically 0.6 to 1.1 eV too narrow, and can close."], "structure": {"cell": {"a": 3.929, "b": 17.292, "c": 11.519}, "sites": [["La", "4a", 0, 0.1158, 0], ["La", "4a", 0, 0.1342, 0.3825], ["Cu", "4a", 0, 0.2435, 0.604], ["Ga", "4a", 0, 0.4281, 0.2326], ["S", "4a", 0, 0.0441, 0.6299], ["S", "4a", 0, 0.2918, 0.0264], ["S", "4a", 0, 0.3173, 0.3365], ["S", "4a", 0, 0.3592, 0.6878], ["S", "4a", 0, 0.4977, 0.9007]], "relaxed_in": "r²SCAN", "starting_structure": "a calculated one from the Alexandria database"}, "values": {"mean_charges_e": {"La": 1.91, "Cu": 0.48, "Ga": 1.31, "S": -1.12}, "charges_of_unlike_sites_e": {"S1": -1.01, "S2": -1.11, "S3": -1.11, "S4": -1.2, "S5": -1.18}, "mean_basin_volumes_Å3": {"La": 20.4, "Cu": 13.8, "Ga": 12.2, "S": 25.8}}, "ground_state": {"method": "r²SCAN", "program": "our DFT code", "energy_above_hull_meV_per_atom": 49, "magnetic_order": "none"}, "run_times": {"this_property": ["Our DFT code, r²SCAN single point with Bader charges (18 atoms, 120 k-points): 62 s on 4 vCPUs (AMD EPYC)."]}}